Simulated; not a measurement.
{"formula": "PbFe3(P2O7)2", "space_group": "P2_1/c", "property": "relaxed structure and formation energy", "method": {"name": "r²SCAN+U (U = 2.5 eV on Fe)", "program": "our DFT code", "known_error": "On oxides and halides with a U in our tests, it missed measured formation enthalpies by 0.03 eV per atom and volumes by 1% on average. Its competing phases and elements may have used any of our builds. Put on one zero, their energies agreed within 0.13 meV per atom in nine of ten, but about one magnetic run in fifty ended in another state."}, "notes": ["A learned potential took the relaxation's first steps, and DFT finished it. No distortion of lower symmetry was looked for, except any that an order of spins or orbitals brings, so the crystal may be unstable against one.", "The values with spin–orbit coupling rest on a further run, with no atom moved and the spins started along c. All the others leave it out. In our tests on six compounds, our DFT code and VASP differed by 0.01 eV per atom on average in the coupling's effect on the formation energy.", "The hull is built from a list of measured and predicted phases of these elements, in the same method. Most of those were relaxed by a learned potential and then loosely by DFT, which in a few left the potential's cell as it was.", "The energies of the metals with a U, and of O₂, F₂ and Cl₂, each have a shift that is fitted to measured formation enthalpies.", "A label such as Fe1 counts that element's sites, in the structure's order.", "The formation energy is relative to fcc Pb, Fe's fitted energy, black P (measured enthalpies usually start from red P or else from white P, which lies higher) and O₂'s fitted energy.", "Our list of phases has no other structure of this formula, so none was compared.", "In our tests on oxides, the gap in r²SCAN with a U missed measured ones by 0.5 eV on average, and was about as often too wide as too narrow.", "With spin–orbit coupling a gap in r²SCAN+U is usually too narrow, so it needn't be nearer the real one than the gap without.", "r²SCAN+U can choose the wrong magnetic order, or give one to a crystal that really has none."], "caution": "Some of these results are doubtful; see the notes after them.", "values": {"formation_energy_eV_per_atom": -2.246, "energy_above_hull_meV_per_atom": 0, "band_gap_eV": 3.27, "gap_is_direct": false, "least_direct_gap_eV": 3.29, "density_g_per_cm3": 4.56, "volume_Å3_per_atom": 11.96, "magnetic_order": "antiferromagnetic", "kind_of_order_is_decided_in_this_method": true, "net_moment_μB_per_formula_unit": 0.0, "formation_energy_with_spin_orbit_eV_per_atom": -2.229, "band_gap_with_spin_orbit_eV": 2.74, "dimensions_of_bonding": 3, "is_polar": false, "nearest_neighbours_Å": {"P–O": 1.51, "Fe–O": 2.08, "Pb–O": 2.61}, "neighbours": {"Pb": "8 O at 2.61 to 2.77 Å", "Fe1 and Fe2": "6 O at 2.08 to 2.28 Å [FeO₆ octahedron, angles 78 to 102°]", "P1 and P2": "4 O at 1.51 to 1.61 Å", "O1, O2 and O5": "1 P at 1.51 to 1.52 Å, 1 Fe at 2.08 to 2.17 Å (P–O–Fe 121 to 129°) and 1 Pb at 2.61 to 2.77 Å", "O3": "2 P at 1.60 and 1.61 Å (135° apart)", "O4": "1 P at 1.54 Å, 2 Fe at 2.18 and 2.28 Å and 1 Pb at 2.67 Å", "O6 and O7": "1 P at 1.52 Å and 2 Fe at 2.11 to 2.14 Å"}, "shortest_distances_of_other_pairs_Å": {"Fe–Fe": 3.23, "Pb–Fe": 3.79}, "lowest_mixture_of_other_formulas": [{"formula": "Fe2P2O7", "space_group": "P2_1/c", "share_of_atoms": 0.5, "formation_energy_eV_per_atom": -2.231, "structure_is_from": "the Materials Project"}, {"formula": "PbFeP2O7", "space_group": "P2_1/c", "share_of_atoms": 0.5, "formation_energy_eV_per_atom": -2.246, "structure_is_from": "the Materials Project"}], "energy_above_that_mixture_meV_per_atom": -8}, "structure": {"cell": {"a": 7.586, "b": 7.781, "c": 9.628, "beta": 112.21}, "sites": [["Pb", "2a", 0, 0, 0], ["Fe", "2b", 0.5, 0, 0], ["Fe", "4e", 0.3113, 0.1232, 0.4714], ["P", "4e", 0.1037, 0.0535, 0.7024], ["P", "4e", 0.3885, 0.7043, 0.1939], ["O", "4e", 0.0966, 0.5119, 0.8071], ["O", "4e", 0.1193, 0.1756, 0.5858], ["O", "4e", 0.185, 0.631, 0.1802], ["O", "4e", 0.2261, 0.1126, 0.8632], ["O", "4e", 0.3448, 0.6251, 0.611], ["O", "4e", 0.4714, 0.5777, 0.1146], ["O", "4e", 0.5009, 0.7157, 0.3622]], "relaxed_in": "r²SCAN+U (U = 2.5 eV on Fe)", "before_relaxation": {"source": "a calculated one from the Materials Project", "space_group": "P2_1/c", "cell": {"a": 7.659, "b": 7.886, "c": 9.722, "beta": 112.09}, "sites": [["Pb", "2a", 0, 0, 0], ["Fe", "2b", 0.5, 0, 0], ["Fe", "4e", 0.3123, 0.1225, 0.4707], ["P", "4e", 0.1047, 0.056, 0.7015], ["P", "4e", 0.3871, 0.703, 0.1943], ["O", "4e", 0.0959, 0.5178, 0.8084], ["O", "4e", 0.1226, 0.1766, 0.5849], ["O", "4e", 0.1836, 0.6288, 0.1791], ["O", "4e", 0.2274, 0.1148, 0.8621], ["O", "4e", 0.3441, 0.6259, 0.6135], ["O", "4e", 0.4711, 0.5782, 0.1149], ["O", "4e", 0.498, 0.7134, 0.3626]]}}, "notes_on_the_results": {"notes": ["Through its 8 O, Pb shares edges with 4 Fe and 2 P, and corners with 2 Fe and 4 P. Through its 6 O, Fe1 shares edges with 2 Pb and 2 Fe, and corners with 6 P. Through its 6 O, Fe2 shares edges with 1 Pb and 2 Fe, and corners with 1 Pb and 6 P. Through its 4 O, P1 shares an edge with 1 Pb, and corners with 1 Pb, 4 Fe and 1 P (P–O–P 135°). Through its 4 O, P2 shares corners with 1 Pb, 5 Fe and 1 P (P–O–P 135°).", "The relaxed crystal is itself among the listed phases, one from the Materials Project, and the Materials Project or the COD lists a sample in its space group.", "Occupations of the d shells' natural orbitals, out of 1 for each spin, with U = 2.5 eV on Fe: Fe1, majority 1.00 × 3, 0.99 × 2 and minority 0.99, 0.11, 0.08, 0.03 × 2; Fe2, majority 1.00 × 3, 0.99 × 2 and minority 0.99, 0.10, 0.07, 0.03 × 2.", "The electrons with a U may settle in several states, and this is the lowest that a search found in this cell.", "The band gap is indirect, from the zone-boundary point k = (0, 0.5, 0.5) to the zone-boundary point k = (0.5, 0.5, −0.5). The least direct gap lies at the zone-boundary point k = (0.5, 0.5, −0.5). Here k is in the reciprocal axes of the conventional cell.", "Its band edges weren't searched for again with spin–orbit coupling, so its gap with that may be too wide."]}, "run_times": {"relaxation_and_ground_state": ["The learned potential PET-OMat, first guess at the structure, which DFT may not use (44 atoms): 10 s on 4 vCPUs (AMD EPYC).", "Our DFT code, r²SCAN+U single point, 25 runs: from 8 s (44 atoms, 3×3×3 k-mesh, light settings) to 49 s (44 atoms, 3×3×3 k-mesh, spin-polarised, light settings) on 16 vCPUs (AMD EPYC), summing to 11 min.", "Our DFT code, r²SCAN+U search for the lowest filling of the orbitals (44 atoms, 6 k-points, spin-polarised, light settings): 4.7 min on 4 vCPUs (AMD EPYC).", "Our DFT code, r²SCAN+U search for the lowest filling of the orbitals (44 atoms, 6 k-points, spin-polarised, light settings): 25 s on 16 vCPUs (AMD EPYC).", "Our DFT code, r²SCAN+U relaxation, 4 runs (44 atoms, spin-polarised): from 36 s (3×3×3 k-mesh, 7 steps) to 3.5 min (80 k-points, 3 steps) on 16 vCPUs (AMD EPYC), summing to 6.7 min.", "Our DFT code, r²SCAN+U single point with band energies, 3 runs (44 atoms, spin-polarised): from 31 s (18 k-points, bands at 17 k-points) to 2.1 min (80 k-points, bands at 116 k-points) on 16 vCPUs (AMD EPYC), summing to 4.5 min.", "Our DFT code, r²SCAN+U+SOC single point with band energies (44 atoms, 18 k-points, bands at 17 k-points): 84 s on 16 vCPUs (AMD EPYC).", "Together these used 6.8 vCPU-hours."]}}